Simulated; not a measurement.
{"what": "The passage of one Na atom through monolayer 1H-MoS₂ with no defect, at 6% biaxial tension.", "series": ["Metals through monolayer 1H-MoS₂ with no defect, at 6% biaxial tension (the metal changes)", "Na through monolayer 1H-MoS₂ with no defect, under biaxial tension (the strain changes)"], "method": "Plane-wave PAW DFT in our DFT code, with a smooth cutoff about 450 eV, Gaussian smearing of 0.01 eV, a dipole correction and a search for lower electronic states at each minimum and top. Structures, and every value that names no other method, are from r²SCAN+rVV10 on Γ alone, at its own lattice constant. The values of HSE06+rVV10, rev-vdW-DF2, RPBE are single points at those structures, and not their own minima or saddles. HSE06's rVV10 has our DFT code's own fitted damping. RPBE has no dispersion. Each value under energies includes the change that r²SCAN+rVV10 gave on a Γ-centred 3×3 k-mesh. The periodic cell is neutral, with one guest, and the sheet free-standing, with no substrate, metal film or field. Energies are static, with no zero-point or thermal terms, and with collinear spin and no spin–orbit coupling.", "search": "The learned potential PET-MAD-S 1.6 proposed the structures: it dropped the atom on up to ten spots of each face (or of one, where they're alike) and put it at 16 random places in the sheet, all within 2.5 Å of the cell's middle, and relaxed 8 ways through, of which 1 had its minima relaxed in DFT. The minima and tops given here were then relaxed in r²SCAN+rVV10, with every atom free and the cell fixed, the tops by a climbing elastic band. The atom was also dropped on any of the usual sites that those lacked in r²SCAN+rVV10 itself. The path is the lowest over all those hops, which may be joined through copies by symmetry. Hops that looked far lower than the highest weren't climbed. No path was tried on which the atom stays behind in place of one of the sheet's, so a lower route may exist. The landings and the path were chosen on the coarser k-mesh. In choosing the deepest minimum, one more within 0.15 eV of the lowest was also compared on the finer one.", "lab_check": "The barriers are unchecked, as we found no measured one for a metal's passage through a known opening. Against related measurements, mostly on supported sheets or bulk crystals, r²SCAN+rVV10 missed two of our marks. Taking a top under the free atom's energy plus 0.3 eV as passable, it gave 4 of 5 reported outcomes (3 of them inferred with DFT's help), but not the only one that was blocked, Au at bilayer silica. For K on graphene it gave a binding 46% (0.46 eV) stronger, and a height just over 7% lower, than those on graphite, against marks of 25% and 7%. It met our marks on 6 bond lengths in graphene's holes (1.2% off on average; 4 are EXAFS fits of N-doped carbon powders) and on adatoms' sites and magnetism (5 of 6 right, but not Co's site).", "known_errors": "The search can miss a lower path or minimum. A second one, with other random starts and twice the effort, moved 5 of 58 random cases' barriers by over 0.1 eV: one down by 0.4 eV (53%), and four up by 8 to 14%. Another learned potential led DFT to a barrier over 0.1 eV lower in 2 of 27 (by 4 to 5%), and to such a deeper minimum in 1 of 28 (by 7% of its binding). Cells about twice as large moved 10 barriers by 0.05 eV on average (1.5% of their mean, but 45% of the smallest), and their binding energies by up to 7%, though the cases that depend most on the k-mesh weren't among them. In 4 cases VASP, on the same structures, differed by up to 0.02 eV in the barrier (at most 8%) and up to 0.13 eV in the binding energy (29% of that one).", "definitions": "A minimum counts if the guest has pulled none of the sheet's atoms from its place, or else only where no other was found. A landing is the lowest such one that an atom dropped from that side relaxed into, which can lie within the sheet, or at which the proposed paths stopped at over 2.1 Å from the middle on that side, if the way from there has the same top. A barrier is the path's top over that landing, so it leaves out the energy to get away again afterwards. The binding energy is the free atom's and the empty sheet's, less that of the deepest minimum that counts, which needn't lie on the path. A height is over the sheet's middle plane, as that lies about the atom. The solid metal is bcc Na.", "empty_sheet": {"cell": "Mo27S54", "unstrained_lattice_constant_A": 3.172, "faces_are_alike": true, "widest_straight_channel_radius_to_the_nuclei_A": 1.94, "cell_moment_muB": {"r²SCAN+rVV10": 0.0, "HSE06+rVV10": 0.0, "rev-vdW-DF2": 0.0, "RPBE": 0.0}, "highest_filled_and_lowest_empty_level_from_the_upper_vacuum_eV": {"r²SCAN+rVV10": [-5.82, -5.29], "HSE06+rVV10": [-6.12, -5.25]}}, "free_atom_moment_muB": {"r²SCAN+rVV10": 1.0, "HSE06+rVV10": 1.0, "rev-vdW-DF2": 1.0, "RPBE": 1.0}, "energies": {"barrier_from_above_eV": {"r²SCAN+rVV10": 4.37, "HSE06+rVV10": 3.82, "rev-vdW-DF2": 4.38, "RPBE": 4.53}, "binding_energy_eV": {"r²SCAN+rVV10": 2.42, "HSE06+rVV10": 2.55, "rev-vdW-DF2": 2.03, "RPBE": 1.73}, "top_over_the_free_atom_eV": {"r²SCAN+rVV10": 1.95, "HSE06+rVV10": 1.27, "rev-vdW-DF2": 2.35, "RPBE": 2.8}, "deepest_minimum_over_the_solid_metal_eV": {"r²SCAN+rVV10": -1.29}, "top_over_the_solid_metal_eV": {"r²SCAN+rVV10": 3.08}}, "agreement": {"barrier_from_above": "The 4 functionals span 0.71 eV (16% of r²SCAN+rVV10's value), and agree on the sign.", "binding_energy": "The 4 functionals span 0.82 eV (34% of r²SCAN+rVV10's value), and agree on the sign.", "top_over_the_free_atom": "The 4 functionals span 1.53 eV (78% of r²SCAN+rVV10's value), and agree on the sign."}, "rates": {"about": "log₁₀ of the passages a second of an atom at the upper landing, by Arrhenius's law with an assumed, and not calculated, attempt frequency of 10¹³ per second. It leaves out getting away on the far side, and the atom's leaving by easier ways.", "at_100_C": {"r²SCAN+rVV10": -46.0, "HSE06+rVV10": -38.6, "rev-vdW-DF2": -46.2, "RPBE": -48.2, "spread_in_decades": 9.6}, "at_400_C": {"r²SCAN+rVV10": -19.7, "HSE06+rVV10": -15.6, "rev-vdW-DF2": -19.8, "RPBE": -20.9, "spread_in_decades": 5.3}}, "landing_from_above": {"height_A": 3.47, "nearest_neighbours_A": {"S": [2.78, 2.78, 2.78], "Mo": [3.47]}, "guest_hirshfeld_moment_muB": 0.0, "guest_bader_charge_e": 0.91, "largest_move_of_a_sheet_atom_A": 0.02, "cell_moment_muB": {"r²SCAN+rVV10": 1.0, "HSE06+rVV10": 1.0, "rev-vdW-DF2": 1.0, "RPBE": 1.0}, "about_the_moments": "On the finer k-mesh r²SCAN+rVV10 gives the cell 0.56 μB, so these moments, and the splitting of any levels, come partly from the coarser one.", "highest_filled_and_lowest_empty_level_from_the_upper_vacuum_eV": {"r²SCAN+rVV10": [-4.72, -4.58], "HSE06+rVV10": [-4.99, -4.55]}}, "top_of_the_path": {"height_A": 0.0, "nearest_neighbours_A": {"S": [2.48, 2.48], "Mo": [2.5, 3.06, 3.07]}, "guest_hirshfeld_moment_muB": 0.0, "guest_bader_charge_e": 0.81, "sheet_bonds_opened": ["Mo–S from 2.45 to 4.68 Å", "Mo–S from 2.45 to 4.68 Å"], "sheet_bonds_made": ["Mo–S from 4.16 to 2.49 Å", "Mo–S from 4.16 to 2.49 Å"], "largest_move_of_a_sheet_atom_A": 1.81, "cell_moment_muB": {"r²SCAN+rVV10": 1.0, "HSE06+rVV10": 1.0, "rev-vdW-DF2": 1.0, "RPBE": 1.0}, "highest_filled_and_lowest_empty_level_from_the_upper_vacuum_eV": {"r²SCAN+rVV10": [-5.91, -5.53], "HSE06+rVV10": [-6.23, -5.47]}, "energy_of_bending_the_sheet_alone_eV": 4.08}, "path": {"about": "From above to below, in r²SCAN+rVV10, without the finer mesh. Energies count from the landing from above, and the images' include the smearing's entropy.", "steps": [{"minimum_eV": 0.0, "height_A": 3.47, "nearest_neighbours_A": {"S": [2.78, 2.78, 2.78], "Mo": [3.47]}}, {"hop": "not climbed, as it looked far lower than the highest"}, {"minimum_eV": 0.02, "height_A": 3.45, "nearest_neighbours_A": {"S": [2.77, 2.77, 2.78]}}, {"hop": "climbed", "top_eV": 4.47, "images_height_A": [3.45, 3.4, 3.18, 1.87, 0.0, -1.63, -3.21, -3.39, -3.45], "images_eV": [0.02, 0.04, 2.99, 3.76, 4.47, 3.92, 2.99, 0.05, 0.02], "images_cell_moment_muB": [1.0, 1.0, 1.0, 1.0, 1.0, 1.0, 1.0, 1.0, 1.0]}, {"minimum_eV": 0.02, "height_A": -3.45, "nearest_neighbours_A": {"S": [2.77, 2.77, 2.78]}}, {"hop": "not climbed, as it looked far lower than the highest"}, {"minimum_eV": 0.0, "height_A": -3.47, "nearest_neighbours_A": {"S": [2.78, 2.78, 2.78], "Mo": [3.47]}}]}, "structures": {"about": "Cartesian positions in Å, from r²SCAN+rVV10, of the guest and of 24 of the sheet's atoms about its way.", "cell": [[15.132, 8.737, 0.0], [-15.132, 8.737, 0.0], [0.0, 0.0, 17.0]], "empty": ["Mo 3.36 1.94 0.00", "Mo 0.00 1.94 0.00", "S 1.68 0.97 1.50", "S 1.68 0.97 -1.50", "S 0.00 3.88 1.50", "S 0.00 3.88 -1.50", "Mo -3.36 -3.88 0.00", "S -1.68 -4.85 1.50", "S -1.68 -4.85 -1.50", "Mo 0.00 -3.88 0.00", "S 1.68 -4.85 1.50", "S 1.68 -4.85 -1.50", "Mo -1.68 -0.97 0.00", "S 0.00 -1.94 1.50", "S 0.00 -1.94 -1.50", "Mo 1.68 -0.97 0.00", "S 3.36 -1.94 1.50", "S 3.36 -1.94 -1.50", "Mo -5.04 -0.97 0.00", "S -3.36 -1.94 1.50", "S -3.36 -1.94 -1.50", "Mo -3.36 1.94 0.00", "S -1.68 0.97 1.50", "S -1.68 0.97 -1.50"], "landing_from_above": ["Na -1.68 -0.97 3.46", "Mo 3.37 1.95 0.01", "Mo 0.02 1.95 0.00", "S 1.69 0.98 1.50", "S 1.69 0.98 -1.50", "S 0.01 3.89 1.50", "S 0.01 3.89 -1.50", "Mo -3.36 -3.90 0.00", "S -1.68 -4.87 1.50", "S -1.68 -4.87 -1.50", "Mo 0.00 -3.90 0.00", "S 1.68 -4.86 1.50", "S 1.68 -4.86 -1.50", "Mo -1.68 -0.97 -0.01", "S 0.01 -1.95 1.49", "S 0.01 -1.95 -1.49", "Mo 1.70 -0.96 0.00", "S 3.37 -1.94 1.50", "S 3.37 -1.94 -1.50", "Mo -5.06 -0.96 0.00", "S -3.38 -1.95 1.49", "S -3.37 -1.95 -1.49", "Mo -3.38 1.95 0.00", "S -1.68 0.99 1.49", "S -1.68 0.98 -1.49"], "top_of_the_path": ["Na -1.08 -1.31 0.00", "Mo 3.34 1.89 0.00", "Mo -0.01 2.05 0.00", "S 1.65 0.89 1.47", "S 1.65 0.89 -1.47", "S -0.01 3.97 1.50", "S -0.01 3.97 -1.50", "Mo -3.47 -3.93 0.00", "S -1.63 -4.79 1.47", "S -1.63 -4.79 -1.47", "Mo 0.31 -4.05 0.00", "S 1.91 -5.02 1.52", "S 1.91 -5.02 -1.52", "Mo -3.25 -0.06 0.00", "S 0.56 -2.27 1.59", "S 0.56 -2.27 -1.59", "Mo 1.98 -1.15 0.00", "S 3.63 -2.06 1.52", "S 3.63 -2.06 -1.52", "Mo -5.49 -1.22 0.00", "S -3.67 -1.95 1.50", "S -3.67 -1.95 -1.50", "Mo -3.37 2.46 0.00", "S -1.83 1.24 1.50", "S -1.83 1.24 -1.50"]}, "run_times": ["relaxation with r²SCAN+rVV10 in our DFT code (3 atoms): 6 s on 8 vCPUs (AMD EPYC).", "starting structures, relaxed by the learned potential PET-MAD-S 1.6 (81 atoms): 42 s on 4 vCPUs (AMD EPYC).", "r²SCAN+rVV10 relaxations in our DFT code, with searches for lower electronic states, 6 runs (81 to 82 atoms): 99 to 257 s each on 16 vCPUs (AMD EPYC).", "a search for resting places and paths, by the learned potential PET-MAD-S 1.6 (82 atoms): 937 s on 8 vCPUs (AMD EPYC).", "r²SCAN+rVV10 climbing elastic band in our DFT code, with a search for lower electronic states at its top (82 atoms): 1,029 s on 16 vCPUs (AMD EPYC).", "single points in our DFT code, with searches for lower electronic states, by r²SCAN+rVV10, rev-vdW-DF2, RPBE, 5 runs (1 to 82 atoms): 30 to 1,747 s each on 16 vCPUs (AMD EPYC, AMD EPYC 9755).", "HSE06+rVV10 single point in our DFT code, started from r²SCAN+rVV10's, with searches for lower electronic states, 4 runs (1 to 82 atoms): 17 to 69 s each on one H200.", "single points in our DFT code, with searches for lower electronic states, by r²SCAN+rVV10 (81 atoms): 124 s on 16 vCPUs (AMD EPYC).", "r²SCAN+rVV10 relaxation of the solid metal in our DFT code (1 atoms): 9 s on 8 vCPUs (AMD EPYC)."]}